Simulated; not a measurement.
{"formula": "C14H10O5", "space_group": "P-1", "property": "band gap", "method": {"name": "HSE06, without phonons or spin–orbit coupling, but for the values that name the coupling", "program": "dft", "known_error": ""}, "notes": ["Coordinates of k are in the reciprocal axes of the conventional cell."], "values": {"band_gap_eV": 3.97, "gap_type": "indirect", "valence_top_at": "zone-boundary point k = (0.5, 0, 0)", "conduction_bottom_at": "zone-boundary point k = (0.5, 0.5, 0)", "least_direct_gap_eV": 4.02, "least_direct_gap_at": "zone-boundary point k = (0.5, 0.5, 0)", "band_gap_with_spin_orbit_eV": 3.97}, "structure": {"cell": {"a": 5.272, "b": 6.335, "c": 16.524, "alpha": 87.77, "beta": 83.07, "gamma": 79.78}, "sites": [["C", "2i", -0.0032, 0.2456, 0.0629], ["C", "2i", -0.0021, 0.0398, 0.1075], ["C", "2i", -0.0077, 0.6559, 0.1927], ["C", "2i", 0.159, 0.389, 0.2853], ["C", "2i", 0.2285, 0.1865, 0.8004], ["C", "2i", 0.2256, 0.9944, 0.843], ["C", "2i", 0.2178, 0.8786, 0.1005], ["C", "2i", 0.2065, 0.1684, 0.3007], ["C", "2i", 0.2162, 0.6858, 0.1429], ["C", "2i", 0.2733, 0.8765, 0.5607], ["C", "2i", 0.2822, 0.5264, 0.3244], ["C", "2i", 0.3882, 0.0866, 0.3526], ["C", "2i", 0.466, 0.4422, 0.3755], ["C", "2i", 0.4763, 0.7791, 0.6112], ["H", "2i", 0.0251, 0.8172, 0.4926], ["H", "2i", 0.1004, 0.0667, 0.2717], ["H", "2i", 0.205, 0.4097, 0.9904], ["H", "2i", 0.23, 0.6979, 0.3149], ["H", "2i", 0.399, 0.2177, 0.7619], ["H", "2i", 0.395, 0.8687, 0.8379], ["H", "2i", 0.3853, 0.5594, 0.1369], ["H", "2i", 0.3891, 0.903, 0.0607], ["H", "2i", 0.4309, 0.9164, 0.3662], ["H", "2i", 0.4344, 0.4529, 0.5945], ["O", "2i", 0.022, 0.5364, 0.7665], ["O", "2i", 0.1725, 0.7395, 0.5225], ["O", "2i", 0.2007, 0.6159, 0.9363], ["O", "2i", 0.2035, 0.0734, 0.5562], ["O", "2i", 0.2211, 0.2687, 0.0227]], "relaxed_in": "r²SCAN+rVV10", "starting_structure": "a measured one from the Crystallography Open Database"}, "ground_state": {"method": "r²SCAN+rVV10", "program": "dft", "energy_above_hull_meV_per_atom": 205, "band_gap_eV": 3.2, "magnetic_order": "none"}, "notes_on_the_results": {"notes": ["Spin–orbit coupling doesn't change the gap in r²SCAN on this structure, and so is taken not to change HSE06's."]}, "run_times": {"this_property": ["HSE06 single point with band energies (58 atoms, 12 k-points, bands at 6 k-points): 45 s on 16 vCPUs (Intel Xeon).", "r²SCAN single point, 2 runs (58 atoms): 5 s (24 k-points) and 30 s (84 k-points) on 16 vCPUs.", "r²SCAN single point with band energies, 2 runs (58 atoms, 24 k-points): 34 s (bands at 53 k-points) and 44 s (bands at 76 k-points) on 16 vCPUs (Intel Xeon).", "r²SCAN+SOC single point with band energies (58 atoms, 24 k-points, with a search for the band edges over many further k-points): 57 s on 16 vCPUs (Intel Xeon).", "Together these used 57 vCPU-minutes.", "Of these, the runs added for a study of the band edges with spin–orbit coupling (methods run: r²SCAN, r²SCAN+SOC) used 45 vCPU-minutes.", "A calculation may also rest on runs that weren't added for it."]}}